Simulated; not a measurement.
{"formula": "Rb2NpO2F4", "space_group": "C2/m", "property": "magnetic ground state among collinear orders", "method": {"name": "r²SCAN", "program": "dft", "known_error": "On compounds of Ce, Yb and the actinides in our tests, it told rightly whether a magnet has a net moment or is an antiferromagnet in 29 of 41, and gave moments to 30 of 43 that have no magnetic order."}, "notes": ["The moments are spins alone, and a site's is that within a sphere whose radius is about 0.4 of its atom's shortest bond.", "The values with spin–orbit coupling rest on a further run, with no atom moved and the spins started along c. All the others leave it out. A small change in an actinide's spin doesn't show that the coupling matters little.", "A partly filled 5f shell has several states in r²SCAN, and a calculation can end in one that is up to 0.1 eV per atom above the lowest, with another gap and another ranking of the magnetic orders.", "The moments on neptunium are the spins alone, without the orbital moment, which opposes the spin and is usually as large or larger. The real moments on neptunium, and their order, may be quite different, or they may vanish.", "r²SCAN puts the filled 5f levels of neptunium too high and the empty ones too low, so the real gap may be much wider than r²SCAN's, as it was by 1.5 to 2 eV in our tests of three dioxides.", "With spin–orbit coupling a gap in r²SCAN is usually too narrow, so it needn't be nearer the real one than the gap without."], "caution": "Some of these results are doubtful; see the notes after them.", "values": {"magnetic_order": "ferromagnetic", "kind_of_order_is_decided_in_this_method": false, "net_moment_μB_per_formula_unit": 1.0, "magnetisation_T": 0.072, "site_moments_μB": {"Np": 0.8, "O": -0.03}, "with_spin_orbit": {"sizes_of_spin_moments_μB": {"Np": 0.74}, "net_spin_moment_μB_per_formula_unit": 0.94}, "without_it_on_the_same_k_points": {"sizes_of_spin_moments_μB": {"Np": 0.8}, "net_spin_moment_μB_per_formula_unit": 1.0}}, "structure": {"cell": {"a": 10.532, "b": 6.394, "c": 4.777, "beta": 91.91}, "sites": [["Rb", "4i", 0.3377, 0, 0.6979], ["Np", "2a", 0, 0, 0], ["O", "4i", 0.1347, 0, 0.2387], ["F", "8j", 0.0916, 0.253, 0.7758]], "relaxed_in": "r²SCAN", "starting_structure": "a calculated one, made by putting other elements into a structure from the Materials Project or the Crystallography Open Database and relaxing it with the learned potential PET-OMat"}, "ground_state": {"method": "r²SCAN", "program": "dft", "energy_above_hull_meV_per_atom": 0}, "notes_on_the_results": {"notes": ["The lowest orders that were compared lie within 1 meV per magnetic atom of each other, so in this method the crystal would order only below about 10 K, if at all, unless other pairs of spins couple more strongly.", "The magnetic order is undecided, since the lowest states are too close to rank with confidence. One of them has opposed spins and no net moment, and the values are for another.", "This is the lowest state found from seven collinear starts. With the full k-points, and relaxed only where that promised a gain, the best other state, in which the share of Np–Np pairs that are opposed is all at 4.78 Å and none at 6.16 Å, lies within 0.1 meV per Np of it."]}}